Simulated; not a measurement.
{"material": "amorphous Al₄₆Ge₂₄Mg₁₉Si₁₁ oxide", "family": "silicate glasses and oxynitrides", "design": {"base": "Al", "second": "Mg", "second_percent": 19, "third": "Si", "third_percent": 11, "fourth": "Ge", "fourth_percent": 24, "nitrogen": 0}, "nominal_atomic_percent": {"Al": 17.83, "Ge": 9.3, "Mg": 7.36, "O": 61.24, "Si": 4.26}, "method": "The learned potential PET-MAD-S 1.6 cooled 6 melts of about 101 atoms (starting temperature 3300 to 3900 K) at 73 to 87 K/ps, with its pressure corrected to DFT's, to 45% of their starting temperature, and then to 300 K in a few ps. r²SCAN+rVV10 then relaxed each glass's atoms and volume at 0 K. Springs kept the hot anions from pairing. So fast a quench leaves more disorder than a real glass has, and the composition may really crystallise or unmix. VASP then calculated the cells in r²SCAN+rVV10 at one k-point, without spin. A cell counts as relaxed if no force is over 0.15 eV/Å. A learned potential proposes how the ions follow a strain or a field, and directions in which it slides are pinned. That can leave one cell's modulus a fifth too high. The moduli are Voigt's averages, an upper bound. Neighbours are counted within 1.32 times the cation's usual distance to its three nearest anions, and their means are over the cations. The mean bond length averages each kind of bond's median. The formation energy is from the elements' crystals and molecules, whose runs had their own cutoff and k-meshes, with no correction. The electrons' responses are plain r²SCAN's. The spectrum is of independent electrons on a finer mesh, with the empty bands raised by HSE06's shift. Tauc's line is fitted where α is 30,000 to 200,000 per cm, and no gap is given where it ends well below the cells' lowest transitions. The index is at 633 nm, from ε∞ in a finite field, with that spectrum's dispersion.", "check_against_measurements": {"summary": "Against measurements on dense films and bulk glasses of oxides and oxynitrides, this method's mean error, and its root-mean-square error in a change, were: density 1% low and 5% (45 cases); Young's modulus 18% low and 21% (29 cases); index 1% high and 3% (34 cases); dielectric constant κ 3% low and 37% (76 cases); Tauc gap 13% low and 23% (31 cases, and 1 with no value). Over amorphous materials of all sorts, they were 1% high and 2% for 50 bond lengths, and 1% high and 13% for 53 coordination numbers. No formation energy or thermal conductivity was compared.", "properties": {"density": {"bar": "met", "least_change_taken_as_resolved": "12%"}, "Young's modulus": {"bar": "missed, with an error in a change of 21% (23% among films), against a bar of 11% and 64% for predicting no change", "least_change_taken_as_resolved": "26%"}, "refractive index": {"bar": "missed, with an error in a change of 4.1% among films, against a bar of 3.5% and 19% for predicting no change", "least_change_taken_as_resolved": "7%"}, "dielectric constant κ": {"bar": "missed, with an error in a change of 37% (45% among films), against a bar of 15% and 90% for predicting no change", "least_change_taken_as_resolved": "57%"}, "Tauc gap": {"bar": "missed, with an error in a change of 23%, against a bar of 9% and 39% for predicting no change", "least_change_taken_as_resolved": "26%"}, "mean bond length": {"bar": "missed, with an error in a change of 2.7% among films, against a bar of 2% and 22% for predicting no change", "least_change_taken_as_resolved": "4%"}, "mean coordination number": {"bar": "missed, with an error in a change of 13% (15% among films), against a bar of 10% and 69% for predicting no change", "least_change_taken_as_resolved": "17%"}}}, "density_g_per_cm3": {"mean": 3.444, "standard_error": 0.039, "cells": 6}, "youngs_modulus_gpa": {"mean": 110.548, "standard_error": 7.378, "cells": 6}, "refractive_index": {"mean": 1.688, "standard_error": 0.008, "cells": 4}, "static_dielectric_constant": {"mean": 8.398, "standard_error": 0.213, "cells": 4}, "tauc_gap_ev": {"mean": 4.811, "standard_error": 0.07, "cells": 4}, "mean_coordination": {"mean": 4.491, "standard_error": 0.058, "cells": 6}, "mean_bond_length_angstrom": {"mean": 1.826, "standard_error": 0.006, "cells": 6}, "formation_energy_ev_per_atom": {"mean": -2.738, "standard_error": 0.009, "cells": 6}, "reuss_lower_bound_on_youngs_modulus_gpa": 99.319, "neighbours": {"Al": {"O": {"number": 4.463, "median_distance_angstrom": 1.795}}, "Ge": {"O": {"number": 4.357, "median_distance_angstrom": 1.781}}, "Mg": {"O": {"number": 5.0, "median_distance_angstrom": 2.033}}, "O": {"Al": {"number": 1.303, "median_distance_angstrom": 1.795}, "Ge": {"number": 0.659, "median_distance_angstrom": 1.781}, "Mg": {"number": 0.595, "median_distance_angstrom": 2.033}, "Si": {"number": 0.284, "median_distance_angstrom": 1.634}}, "Si": {"O": {"number": 4.038, "median_distance_angstrom": 1.634}}}, "spectrum": {"note": "Near and below the gap it includes the defect states that so fast a quench leaves.", "photon_energy_ev": [3.8, 4.3, 4.8, 5.3, 5.8, 6.3, 6.8, 7.3, 7.8], "epsilon_2": [0.0, 0.0, 0.011, 0.06, 0.195, 0.384, 0.631, 0.819, 1.029]}, "notes_on_the_results": {"remarks": ["HSE06's highest filled and lowest empty levels at Γ, which may be a defect's, lie 4.92, 4.72, 4.58, 4.62 eV apart in the cells. It puts the six levels on each side of the gap 1.29 eV further apart, on average, than r²SCAN does.", "Tauc's line is fitted to the cells' mean r²SCAN spectrum of independent electrons, raised by that much, where α is 30,000 to 200,000 cm⁻¹. α first reaches 10,000 cm⁻¹ at 5.35 eV and 100,000 cm⁻¹ at 6.70 eV.", "The cells' own indices are 1.677, 1.701, 1.672, 1.700, and those cells' mean density is 3.484 g/cm³."]}, "run_times": ["melt and quench on the learned potential PET-MAD-S 1.6 (with VASP's single points, to correct its pressure), 6 runs (98 to 103 atoms): 4,463 to 5,760 s each on 4 vCPUs (AMD EPYC).", "r²SCAN+rVV10 relaxation in VASP, 6 runs (98 to 103 atoms): 301 to 964 s each on 16 vCPUs (AMD EPYC, Intel Xeon).", "r²SCAN response to a field in VASP, 4 runs (98 to 103 atoms): 778 to 1,243 s each on 16 vCPUs (AMD EPYC, Intel Xeon).", "r²SCAN+rVV10 force constants in VASP, 4 runs (98 to 103 atoms): 594 to 1,231 s each on 16 vCPUs (AMD EPYC, Intel Xeon).", "r²SCAN+rVV10 elastic constants in VASP, 6 runs (98 to 103 atoms): 946 to 1,913 s each on 16 vCPUs (AMD EPYC, Intel Xeon).", "HSE06 levels in VASP, 4 runs (98 to 103 atoms): 97 to 191 s each on 16 vCPUs (AMD EPYC, Intel Xeon).", "r²SCAN optical spectrum in VASP, 4 runs (98 to 103 atoms): 333 to 741 s each on 16 vCPUs (AMD EPYC, Intel Xeon)."]}